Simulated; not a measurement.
{"formula": "Ba2Zn", "space_group": "I4/mmm", "property": "plasma frequency and Fermi velocity", "method": {"name": "r²SCAN+rVV10", "program": "The DFT code and BoltzTraP2 26.3.1", "known_error": "In our tests on 28 metals, its plasma frequencies missed the measured ones by 13% in the median and were mostly too high, most of all in the magnets Fe and FeSn, at 1.7 and 2.6 times the measured."}, "notes": ["BoltzTraP2 interpolated the bands from 161 irreducible k-points. The sums over the Fermi surface are at 300 K, without spin–orbit coupling. The plasma frequency is Drude's, unscreened. All electrons are taken to have one mean free path λ, which isn't calculated. Correlations that make electrons heavier are left out."], "structure": {"cell": {"a": 4.111, "c": 15.045}, "sites": [["Ba", "4e", 0, 0, 0.3744], ["Zn", "2a", 0, 0, 0]], "relaxed_in": "r²SCAN+rVV10", "starting_structure": "a calculated one from the Materials Project"}, "values": {"plasma_frequency_eV": 3.6, "rms_fermi_velocity_1e5_m_per_s": 4.36, "resistivity_times_mean_free_path_1e-16_ohm_m2": 17.5, "lowest_plasma_frequency_eV": 3.13, "highest_plasma_frequency_eV": 3.82, "resistivity_times_mean_free_path_along_best_axis_1e-16_ohm_m2": 15.5, "resistivity_times_mean_free_path_along_worst_axis_1e-16_ohm_m2": 23.4}, "ground_state": {"method": "r²SCAN+rVV10", "program": "dft", "energy_above_hull_meV_per_atom": 0, "magnetic_order": "none"}, "notes_on_the_results": {"notes": ["The plasma frequency is 3.82 eV in the ab plane and 3.13 along c, with a root mean square of 3.60.", "The resistivity times λ is 15.5 × 10⁻¹⁶ Ω m² in the ab plane and 23.4 along c, with a harmonic mean of 17.5."]}, "run_times": {"this_property": ["r²SCAN+rVV10 single point with band energies, 3 runs (3 atoms, 400 k-points): from 9 s (bands at 320 k-points) to 12 s (bands at 161 k-points) on 4 vCPUs, summing to 31 s.", "BoltzTraP2, band interpolation and Boltzmann transport, 2 runs (3 atoms, 4 bands): 3 s (65 irreducible k-points) and 3 s (161 irreducible k-points) on 4 vCPUs (Intel Xeon).", "Together these used 2.5 vCPU-minutes."]}}